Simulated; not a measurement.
{"formula": "CsPO2S", "space_group": "P2_1/c", "property": "Bader charges", "method": {"name": "r²SCAN, with Bader's analysis of the density", "program": "our DFT code", "known_error": "In our tests on over 100 crystals, our DFT code's and VASP's mean charges of an element differed by 0.01 e in the median, and by about 0.3 e at most, in perchlorates, where our DFT code's match a calculation with all the electrons."}, "notes": ["Sites are numbered by element in the order of the structure's list, and are given only where an element's atoms differ by 0.05 e or more.", "A Bader charge is not an oxidation state: in a salt it's usually smaller, and in an alloy it also counts how the atoms share the space.", "Our own script averages the atoms' charges, and gives any maximum of the density on a bond between two like atoms of a non-metal or metalloid to those atoms.", "The remaining notes are on the crystal's structure and ground state.", "The gap in r²SCAN is typically 20 to 30% too narrow, by our tests."], "values": {"mean_charges_e": {"Cs": 0.89, "P": 3.38, "O": -1.58, "S": -1.11}, "charges_of_unlike_sites_e": {"O1": -1.55, "O2": -1.61, "O3": -1.55, "O4": -1.6, "O5": -1.6, "O6": -1.55}, "mean_basin_volumes_Å3": {"Cs": 38.8, "P": 4.7, "O": 17.8, "S": 38.2}}, "structure": {"cell": {"a": 13.327, "b": 8.395, "c": 13.011, "beta": 91.77}, "sites": [["Cs", "4e", 0.0296, 0.215, 0.1612], ["Cs", "4e", 0.256, 0.4962, 0.9038], ["Cs", "4e", 0.4225, 0.2073, 0.6834], ["P", "4e", 0.1487, 0.6957, 0.6213], ["P", "4e", 0.2364, 0.0485, 0.9838], ["P", "4e", 0.366, 0.666, 0.6089], ["O", "4e", 0.1336, 0.6049, 0.7178], ["O", "4e", 0.1498, 0.5719, 0.5247], ["O", "4e", 0.2375, 0.1966, 0.0468], ["O", "4e", 0.262, 0.734, 0.118], ["O", "4e", 0.3375, 0.5548, 0.5103], ["O", "4e", 0.3848, 0.5675, 0.7025], ["S", "4e", 0.0565, 0.6315, 0.0826], ["S", "4e", 0.218, 0.0612, 0.8343], ["S", "4e", 0.4681, 0.6804, 0.0668]], "relaxed_in": "r²SCAN", "starting_structure": "a measured one from the Crystallography Open Database"}, "ground_state": {"method": "r²SCAN", "program": "our DFT code", "energy_above_hull_meV_per_atom": 9, "magnetic_order": "none"}, "notes_on_the_results": {"notes": ["The basins leave out 3% of the cell, where the density is under 0.001 electrons per bohr³."]}, "run_times": {"this_property": ["Our DFT code, r²SCAN single point with Bader charges (60 atoms, 24 k-points): 61 s on 16 vCPUs (AMD EPYC)."]}}